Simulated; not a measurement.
{"series": "Ions by the loss of Me from ZnMeX, in the gas", "what_changes": "the ligand X", "about": "These values are gathered from the members' own records, and the series may have further members that aren't given here. A pair of members is compared in the methods that have both. The methods disagree on it if two put it in opposite orders, each by more than any stated margin, and it's otherwise too close to tell if one is within that margin. Signs are counted likewise. A percentage is null where the mean size is within the margin. Agreement between methods doesn't show that they're right.", "quantities": [{"quantity": "the threshold at 0 K of dissociative attachment, with the electron on what is lost, in eV", "methods_and_checks": ["A threshold is the least energy that an electron has to bring for the parts at rest, with no barrier or resonance calculated, and a negative one means that the step gives out energy. Single points in PySCF, in a triple-zeta basis with diffuse functions (quadruple zeta for CCSD(T)), on ωB97X-D3(BJ) structures, with a shared spin–orbit shift and, unless the value is vertical, zero-point energy. A member may never have been made. Each ion has the lowest form that any start reached. Other isomers weren't searched for, and may lie lower. Thresholds of attachment aren't checked against measurements."], "members": [{"member": "e⁻ + ZnCpMe → ZnCp + CH3⁻ (X = Cp)", "ωB97M-V": 3.04, "PBE0-D3(BJ)": 3.04, "r²SCAN-D4": 2.98, "B2GP-PLYP-D3(BJ)": 3.02, "CCSD(T)": 3.06}, {"member": "e⁻ + Zn(allyl)Me → Zn(allyl) + CH3⁻ (X = allyl, allyl)", "ωB97M-V": 3.02, "PBE0-D3(BJ)": 2.98, "r²SCAN-D4": 2.92, "B2GP-PLYP-D3(BJ)": 3.0, "CCSD(T)": 3.07}, {"member": "e⁻ + ZnHMe → ZnH + CH3⁻ (X = H)", "ωB97M-V": 3.1, "PBE0-D3(BJ)": 3.09, "r²SCAN-D4": 3.04, "B2GP-PLYP-D3(BJ)": 3.12, "CCSD(T)": 3.18}, {"member": "e⁻ + ZnMe2 → ZnMe + CH3⁻ (X = Me)", "ωB97M-V": 3.13, "PBE0-D3(BJ)": 3.12, "r²SCAN-D4": 3.07, "B2GP-PLYP-D3(BJ)": 3.13, "CCSD(T)": 3.18}, {"member": "e⁻ + ZnMeEt → ZnEt + CH3⁻ (X = Et)", "ωB97M-V": 3.06, "PBE0-D3(BJ)": 3.04, "r²SCAN-D4": 2.99, "B2GP-PLYP-D3(BJ)": 3.06, "CCSD(T)": 3.11}, {"member": "e⁻ + ZnMe(nPr) → Zn(nPr) + CH3⁻ (X = nPr, propyl)", "ωB97M-V": 3.05, "PBE0-D3(BJ)": 3.04, "r²SCAN-D4": 2.99, "B2GP-PLYP-D3(BJ)": 3.04, "CCSD(T)": 3.09}, {"member": "e⁻ + ZnMe(iPr) → Zn(iPr) + CH3⁻ (X = iPr, isopropyl)", "ωB97M-V": 2.98, "PBE0-D3(BJ)": 2.96, "r²SCAN-D4": 2.9, "B2GP-PLYP-D3(BJ)": 2.96, "CCSD(T)": 3.03}, {"member": "e⁻ + ZnMe(nBu) → Zn(nBu) + CH3⁻ (X = nBu, butyl)", "ωB97M-V": 3.09, "PBE0-D3(BJ)": 3.08, "r²SCAN-D4": 3.02, "B2GP-PLYP-D3(BJ)": 3.08, "CCSD(T)": 3.12}, {"member": "e⁻ + ZnMe(iBu) → Zn(iBu) + CH3⁻ (X = iBu, isobutyl)", "ωB97M-V": 3.08, "PBE0-D3(BJ)": 3.06, "r²SCAN-D4": 3.01, "B2GP-PLYP-D3(BJ)": 3.07, "CCSD(T)": 3.11}, {"member": "e⁻ + ZnMe(tBu) → Zn(tBu) + CH3⁻ (X = tBu, tert-butyl)", "ωB97M-V": 2.94, "PBE0-D3(BJ)": 2.91, "r²SCAN-D4": 2.84, "B2GP-PLYP-D3(BJ)": 2.92, "CCSD(T)": 2.98}, {"member": "e⁻ + ZnMe(CH2tBu) → Zn(CH2tBu) + CH3⁻ (X = CH2tBu, neopentyl)", "ωB97M-V": 3.09, "PBE0-D3(BJ)": 3.07, "r²SCAN-D4": 3.01, "B2GP-PLYP-D3(BJ)": 3.08}, {"member": "e⁻ + ZnMe(CH2SiMe3) → Zn(CH2SiMe3) + CH3⁻ (X = CH2SiMe3, trimethylsilylmethyl)", "ωB97M-V": 3.11, "PBE0-D3(BJ)": 3.11, "r²SCAN-D4": 3.05, "B2GP-PLYP-D3(BJ)": 3.11}, {"member": "e⁻ + ZnMe(CH2Ph) → Zn(CH2Ph) + CH3⁻ (X = CH2Ph, benzyl)", "ωB97M-V": 3.04, "PBE0-D3(BJ)": 3.01, "r²SCAN-D4": 2.94, "B2GP-PLYP-D3(BJ)": 3.03}, {"member": "e⁻ + ZnMe(CF3) → Zn(CF3) + CH3⁻ (X = CF3, trifluoromethyl)", "ωB97M-V": 3.14, "PBE0-D3(BJ)": 3.12, "r²SCAN-D4": 3.06, "B2GP-PLYP-D3(BJ)": 3.15, "CCSD(T)": 3.21}, {"member": "e⁻ + ZnMe(vinyl) → Zn(vinyl) + CH3⁻ (X = vinyl, vinyl)", "ωB97M-V": 3.17, "PBE0-D3(BJ)": 3.16, "r²SCAN-D4": 3.1, "B2GP-PLYP-D3(BJ)": 3.17, "CCSD(T)": 3.21}, {"member": "e⁻ + ZnMePh → ZnPh + CH3⁻ (X = Ph)", "ωB97M-V": 3.13, "PBE0-D3(BJ)": 3.12, "r²SCAN-D4": 3.06, "B2GP-PLYP-D3(BJ)": 3.13, "CCSD(T)": 3.17}, {"member": "e⁻ + ZnMe(SiH3) → Zn(SiH3) + CH3⁻ (X = SiH3, silyl)", "ωB97M-V": 3.0, "PBE0-D3(BJ)": 2.98, "r²SCAN-D4": 2.95, "B2GP-PLYP-D3(BJ)": 2.99, "CCSD(T)": 3.06}, {"member": "e⁻ + ZnMe(SiMe3) → Zn(SiMe3) + CH3⁻ (X = SiMe3, trimethylsilyl)", "ωB97M-V": 2.96, "PBE0-D3(BJ)": 2.92, "r²SCAN-D4": 2.89, "B2GP-PLYP-D3(BJ)": 2.93, "CCSD(T)": 2.99}, {"member": "e⁻ + ZnMe(SiCl3) → Zn(SiCl3) + CH3⁻ (X = SiCl3, trichlorosilyl)", "ωB97M-V": 3.01, "PBE0-D3(BJ)": 2.99, "r²SCAN-D4": 2.95, "B2GP-PLYP-D3(BJ)": 3.01, "CCSD(T)": 3.07}, {"member": "e⁻ + ZnMe(GeH3) → Zn(GeH3) + CH3⁻ (X = GeH3, germyl)", "ωB97M-V": 2.96, "PBE0-D3(BJ)": 2.96, "r²SCAN-D4": 2.92, "B2GP-PLYP-D3(BJ)": 2.97, "CCSD(T)": 3.03}, {"member": "e⁻ + ZnMeF → ZnF + CH3⁻ (X = F)", "ωB97M-V": 3.23, "PBE0-D3(BJ)": 3.23, "r²SCAN-D4": 3.2, "B2GP-PLYP-D3(BJ)": 3.23, "CCSD(T)": 3.29}, {"member": "e⁻ + ZnMeCl → ZnCl + CH3⁻ (X = Cl)", "ωB97M-V": 3.18, "PBE0-D3(BJ)": 3.17, "r²SCAN-D4": 3.14, "B2GP-PLYP-D3(BJ)": 3.17, "CCSD(T)": 3.25}, {"member": "e⁻ + ZnMeBr → ZnBr + CH3⁻ (X = Br)", "ωB97M-V": 3.11, "PBE0-D3(BJ)": 3.11, "r²SCAN-D4": 3.07, "B2GP-PLYP-D3(BJ)": 3.11, "CCSD(T)": 3.19}, {"member": "e⁻ + ZnMeI → ZnI + CH3⁻ (X = I)", "ωB97M-V": 3.03, "PBE0-D3(BJ)": 3.03, "r²SCAN-D4": 2.99, "B2GP-PLYP-D3(BJ)": 3.03, "CCSD(T)": 3.1}, {"member": "e⁻ + ZnMe(NCO) → Zn(NCO) + CH3⁻ (X = NCO, isocyanato)", "ωB97M-V": 3.31, "PBE0-D3(BJ)": 3.31, "r²SCAN-D4": 3.25, "B2GP-PLYP-D3(BJ)": 3.3, "CCSD(T)": 3.36}, {"member": "e⁻ + ZnMe(NHMe) → Zn(NHMe) + CH3⁻ (X = NHMe, methylamido)", "ωB97M-V": 3.23, "PBE0-D3(BJ)": 3.21, "r²SCAN-D4": 3.14, "B2GP-PLYP-D3(BJ)": 3.22, "CCSD(T)": 3.3}, {"member": "e⁻ + ZnMe(NHtBu) → Zn(NHtBu) + CH3⁻ (X = NHtBu, tert-butylamido)", "ωB97M-V": 3.24, "PBE0-D3(BJ)": 3.22, "r²SCAN-D4": 3.14, "B2GP-PLYP-D3(BJ)": 3.22}, {"member": "e⁻ + ZnMe(NMe2) → Zn(NMe2) + CH3⁻ (X = NMe2, dimethylamido)", "ωB97M-V": 3.22, "PBE0-D3(BJ)": 3.21, "r²SCAN-D4": 3.14, "B2GP-PLYP-D3(BJ)": 3.21, "CCSD(T)": 3.28}, {"member": "e⁻ + ZnMe(NEtMe) → Zn(NEtMe) + CH3⁻ (X = NEtMe, ethylmethylamido)", "ωB97M-V": 3.24, "PBE0-D3(BJ)": 3.24, "r²SCAN-D4": 3.18, "B2GP-PLYP-D3(BJ)": 3.24, "CCSD(T)": 3.29}, {"member": "e⁻ + ZnMe(NEt2) → Zn(NEt2) + CH3⁻ (X = NEt2, diethylamido)", "ωB97M-V": 3.26, "PBE0-D3(BJ)": 3.26, "r²SCAN-D4": 3.19, "B2GP-PLYP-D3(BJ)": 3.26}, {"member": "e⁻ + ZnMe(NiPr2) → Zn(NiPr2) + CH3⁻ (X = NiPr2, diisopropylamido)", "ωB97M-V": 3.26, "PBE0-D3(BJ)": 3.26, "r²SCAN-D4": 3.18, "B2GP-PLYP-D3(BJ)": 3.25}, {"member": "e⁻ + ZnMe(NC4H8) → Zn(NC4H8) + CH3⁻ (X = NC4H8, pyrrolidino)", "ωB97M-V": 3.21, "PBE0-D3(BJ)": 3.19, "r²SCAN-D4": 3.09, "B2GP-PLYP-D3(BJ)": 3.2, "CCSD(T)": 3.25}, {"member": "e⁻ + ZnMe(NSi2H6) → Zn(NSi2H6) + CH3⁻ (X = NSi2H6, disilylamido)", "ωB97M-V": 3.23, "PBE0-D3(BJ)": 3.23, "r²SCAN-D4": 3.18, "B2GP-PLYP-D3(BJ)": 3.22, "CCSD(T)": 3.28}, {"member": "e⁻ + ZnMe(hmds) → Zn(hmds) + CH3⁻ (X = hmds, bis(trimethylsilyl)amido)", "ωB97M-V": 3.25, "PBE0-D3(BJ)": 3.26, "r²SCAN-D4": 3.2, "B2GP-PLYP-D3(BJ)": 3.25}, {"member": "e⁻ + ZnMe(OH) → Zn(OH) + CH3⁻ (X = OH, hydroxo)", "ωB97M-V": 3.21, "PBE0-D3(BJ)": 3.21, "r²SCAN-D4": 3.16, "B2GP-PLYP-D3(BJ)": 3.21, "CCSD(T)": 3.28}, {"member": "e⁻ + ZnMe(OMe) → Zn(OMe) + CH3⁻ (X = OMe, methoxo)", "ωB97M-V": 3.2, "PBE0-D3(BJ)": 3.19, "r²SCAN-D4": 3.12, "B2GP-PLYP-D3(BJ)": 3.2, "CCSD(T)": 3.26}, {"member": "e⁻ + ZnMe(OEt) → Zn(OEt) + CH3⁻ (X = OEt, ethoxo)", "ωB97M-V": 3.2, "PBE0-D3(BJ)": 3.19, "r²SCAN-D4": 3.13, "B2GP-PLYP-D3(BJ)": 3.19, "CCSD(T)": 3.24}, {"member": "e⁻ + ZnMe(OiPr) → Zn(OiPr) + CH3⁻ (X = OiPr, isopropoxo)", "ωB97M-V": 3.19, "PBE0-D3(BJ)": 3.18, "r²SCAN-D4": 3.12, "B2GP-PLYP-D3(BJ)": 3.19, "CCSD(T)": 3.23}, {"member": "e⁻ + ZnMe(OtBu) → Zn(OtBu) + CH3⁻ (X = OtBu, tert-butoxo)", "ωB97M-V": 3.21, "PBE0-D3(BJ)": 3.2, "r²SCAN-D4": 3.13, "B2GP-PLYP-D3(BJ)": 3.2}, {"member": "e⁻ + ZnMe(OCH2CF3) → Zn(OCH2CF3) + CH3⁻ (X = OCH2CF3, 2,2,2-trifluoroethoxo)", "ωB97M-V": 3.22, "PBE0-D3(BJ)": 3.21, "r²SCAN-D4": 3.16, "B2GP-PLYP-D3(BJ)": 3.21}, {"member": "e⁻ + ZnMe(OPh) → Zn(OPh) + CH3⁻ (X = OPh, phenoxo)", "ωB97M-V": 3.23, "PBE0-D3(BJ)": 3.22, "r²SCAN-D4": 3.16, "B2GP-PLYP-D3(BJ)": 3.22}, {"member": "e⁻ + ZnMe(OSiH3) → Zn(OSiH3) + CH3⁻ (X = OSiH3, siloxo)", "ωB97M-V": 3.26, "PBE0-D3(BJ)": 3.26, "r²SCAN-D4": 3.21, "B2GP-PLYP-D3(BJ)": 3.26, "CCSD(T)": 3.3}, {"member": "e⁻ + ZnMe(OSiMe3) → Zn(OSiMe3) + CH3⁻ (X = OSiMe3, trimethylsiloxo)", "ωB97M-V": 3.25, "PBE0-D3(BJ)": 3.25, "r²SCAN-D4": 3.2, "B2GP-PLYP-D3(BJ)": 3.24}, {"member": "e⁻ + ZnMe(SH) → Zn(SH) + CH3⁻ (X = SH, sulfanyl)", "ωB97M-V": 3.11, "PBE0-D3(BJ)": 3.1, "r²SCAN-D4": 3.06, "B2GP-PLYP-D3(BJ)": 3.1, "CCSD(T)": 3.17}, {"member": "e⁻ + ZnMe(SMe) → Zn(SMe) + CH3⁻ (X = SMe, methanethiolato)", "ωB97M-V": 3.08, "PBE0-D3(BJ)": 3.06, "r²SCAN-D4": 3.02, "B2GP-PLYP-D3(BJ)": 3.07, "CCSD(T)": 3.14}, {"member": "e⁻ + ZnMe(StBu) → Zn(StBu) + CH3⁻ (X = StBu, tert-butanethiolato)", "ωB97M-V": 3.09, "PBE0-D3(BJ)": 3.08, "r²SCAN-D4": 3.03, "B2GP-PLYP-D3(BJ)": 3.09}, {"member": "e⁻ + ZnMe(O2CH) → Zn(O2CH) + CH3⁻ (X = O2CH, formato)", "ωB97M-V": 3.11, "PBE0-D3(BJ)": 3.1, "r²SCAN-D4": 3.04, "B2GP-PLYP-D3(BJ)": 3.11, "CCSD(T)": 3.17}, {"member": "e⁻ + ZnMe(OAc) → Zn(OAc) + CH3⁻ (X = OAc, acetato)", "ωB97M-V": 3.12, "PBE0-D3(BJ)": 3.12, "r²SCAN-D4": 3.05, "B2GP-PLYP-D3(BJ)": 3.12, "CCSD(T)": 3.16}, {"member": "e⁻ + ZnMe(hfac) → Zn(hfac) + CH3⁻ (X = hfac, hexafluoroacetylacetonato)", "ωB97M-V": 3.15, "PBE0-D3(BJ)": 3.15, "r²SCAN-D4": 3.08, "B2GP-PLYP-D3(BJ)": 3.14}, {"member": "e⁻ + ZnMe(Me-amd) → Zn(Me-amd) + CH3⁻ (X = Me-amd, N,N'-dimethylacetamidinato)", "ωB97M-V": 3.13, "PBE0-D3(BJ)": 3.13, "r²SCAN-D4": 3.05, "B2GP-PLYP-D3(BJ)": 3.13}, {"member": "e⁻ + ZnMe(dmae) → Zn(dmae) + CH3⁻ (X = dmae, 2-dimethylaminoethoxo)", "ωB97M-V": 3.18, "PBE0-D3(BJ)": 3.17, "r²SCAN-D4": 3.09, "B2GP-PLYP-D3(BJ)": 3.17}, {"member": "e⁻ + ZnMe(dmp) → Zn(dmp) + CH3⁻ (X = dmp, 3-dimethylaminopropyl)", "ωB97M-V": 3.17, "PBE0-D3(BJ)": 3.15, "r²SCAN-D4": 3.08, "B2GP-PLYP-D3(BJ)": 3.16}], "agreement": {"margin": 0.05, "all methods": {"on_each_member's_sign": {"agree": 52, "disagree": 0}, "on_each_pair's_order": {"agree": 827, "disagree": 0, "too_close_to_tell": 499}}, "PBE0-D3(BJ) against ωB97M-V": {"on_each_member's_sign": {"agree": 52, "disagree": 0}, "on_each_pair's_order": {"agree": 887, "disagree": 0, "too_close_to_tell": 439}, "mean_difference": -0.0106, "mean_absolute_difference_as_percent_of_the_mean_size": 0.3, "mean_absolute_difference_in_changes_between_members_as_percent_of_their_mean_size": 10.8}, "r²SCAN-D4 against ωB97M-V": {"on_each_member's_sign": {"agree": 52, "disagree": 0}, "on_each_pair's_order": {"agree": 852, "disagree": 0, "too_close_to_tell": 474}, "mean_difference": -0.0681, "mean_absolute_difference_as_percent_of_the_mean_size": 2.2, "mean_absolute_difference_in_changes_between_members_as_percent_of_their_mean_size": 19.1}, "B2GP-PLYP-D3(BJ) against ωB97M-V": {"on_each_member's_sign": {"agree": 52, "disagree": 0}, "on_each_pair's_order": {"agree": 882, "disagree": 0, "too_close_to_tell": 444}, "mean_difference": -0.00615, "mean_absolute_difference_as_percent_of_the_mean_size": 0.2, "mean_absolute_difference_in_changes_between_members_as_percent_of_their_mean_size": 8.4}, "CCSD(T) against ωB97M-V": {"on_each_member's_sign": {"agree": 36, "disagree": 0}, "on_each_pair's_order": {"agree": 425, "disagree": 0, "too_close_to_tell": 205}, "mean_difference": 0.0522, "mean_absolute_difference_as_percent_of_the_mean_size": 1.7, "mean_absolute_difference_in_changes_between_members_as_percent_of_their_mean_size": 15.2}}}, {"quantity": "the threshold at 0 K of dissociative ionisation, in eV", "methods_and_checks": ["A threshold is the least energy that an electron has to bring for the parts at rest, with no barrier or resonance calculated, and a negative one means that the step gives out energy. Single points in PySCF, in a triple-zeta basis with diffuse functions (quadruple zeta for CCSD(T)), on ωB97X-D3(BJ) structures, with a shared spin–orbit shift and, unless the value is vertical, zero-point energy. A member may never have been made. Each ion has the lowest form that any start reached. Other isomers weren't searched for, and may lie lower. The check that follows covers only the members that are marked as within it. On 16 measured thresholds of dissociative ionisation (of halomethanes, three hydrides and three carbonyls), ωB97M-V is off by a mean of 0.25 eV (2.1%), which passes the limit of 3% that was set beforehand, as do its trends."], "members": [{"member": "e⁻ + ZnCpMe → ZnCp⁺ + CH3 + 2 e⁻ (X = Cp)", "ωB97M-V": 10.56, "PBE0-D3(BJ)": 10.52, "r²SCAN-D4": 10.59, "B2GP-PLYP-D3(BJ)": 10.51, "CCSD(T)": 10.6}, {"member": "e⁻ + Zn(allyl)Me → Zn(allyl)⁺ + CH3 + 2 e⁻ (X = allyl, allyl)", "ωB97M-V": 10.08, "PBE0-D3(BJ)": 9.87, "r²SCAN-D4": 9.83, "B2GP-PLYP-D3(BJ)": 9.85, "CCSD(T)": 10.08}, {"member": "e⁻ + ZnHMe → ZnH⁺ + CH3 + 2 e⁻ (X = H)", "ωB97M-V": 10.97, "PBE0-D3(BJ)": 10.95, "r²SCAN-D4": 11.02, "B2GP-PLYP-D3(BJ)": 10.94, "CCSD(T)": 11.04}, {"member": "e⁻ + ZnMe2 → ZnMe⁺ + CH3 + 2 e⁻ (X = Me)", "ωB97M-V": 10.43, "PBE0-D3(BJ)": 10.35, "r²SCAN-D4": 10.38, "B2GP-PLYP-D3(BJ)": 10.31, "CCSD(T)": 10.47}, {"member": "e⁻ + ZnMeEt → ZnEt⁺ + CH3 + 2 e⁻ (X = Et)", "ωB97M-V": 10.09, "PBE0-D3(BJ)": 9.96, "r²SCAN-D4": 9.95, "B2GP-PLYP-D3(BJ)": 9.94, "CCSD(T)": 10.12}, {"member": "e⁻ + ZnMe(nPr) → Zn(nPr)⁺ + CH3 + 2 e⁻ (X = nPr, propyl)", "ωB97M-V": 9.96, "PBE0-D3(BJ)": 9.81, "r²SCAN-D4": 9.8, "B2GP-PLYP-D3(BJ)": 9.8, "CCSD(T)": 9.98}, {"member": "e⁻ + ZnMe(iPr) → Zn(iPr)⁺ + CH3 + 2 e⁻ (X = iPr, isopropyl)", "ωB97M-V": 9.8, "PBE0-D3(BJ)": 9.63, "r²SCAN-D4": 9.6, "B2GP-PLYP-D3(BJ)": 9.62, "CCSD(T)": 9.84}, {"member": "e⁻ + ZnMe(nBu) → Zn(nBu)⁺ + CH3 + 2 e⁻ (X = nBu, butyl)", "ωB97M-V": 9.89, "PBE0-D3(BJ)": 9.74, "r²SCAN-D4": 9.7, "B2GP-PLYP-D3(BJ)": 9.78, "CCSD(T)": 9.88}, {"member": "e⁻ + ZnMe(iBu) → Zn(iBu)⁺ + CH3 + 2 e⁻ (X = iBu, isobutyl)", "ωB97M-V": 9.88, "PBE0-D3(BJ)": 9.72, "r²SCAN-D4": 9.7, "B2GP-PLYP-D3(BJ)": 9.71, "CCSD(T)": 9.89}, {"member": "e⁻ + ZnMe(tBu) → Zn(tBu)⁺ + CH3 + 2 e⁻ (X = tBu, tert-butyl)", "ωB97M-V": 9.59, "PBE0-D3(BJ)": 9.4, "r²SCAN-D4": 9.35, "B2GP-PLYP-D3(BJ)": 9.4, "CCSD(T)": 9.64}, {"member": "e⁻ + ZnMe(CH2tBu) → Zn(CH2tBu)⁺ + CH3 + 2 e⁻ (X = CH2tBu, neopentyl)", "ωB97M-V": 9.88, "PBE0-D3(BJ)": 9.71, "r²SCAN-D4": 9.68, "B2GP-PLYP-D3(BJ)": 9.69}, {"member": "e⁻ + ZnMe(CH2SiMe3) → Zn(CH2SiMe3)⁺ + CH3 + 2 e⁻ (X = CH2SiMe3, trimethylsilylmethyl)", "ωB97M-V": 10.07, "PBE0-D3(BJ)": 9.92, "r²SCAN-D4": 9.87, "B2GP-PLYP-D3(BJ)": 9.94}, {"member": "e⁻ + ZnMe(CH2Ph) → Zn(CH2Ph)⁺ + CH3 + 2 e⁻ (X = CH2Ph, benzyl)", "ωB97M-V": 9.9, "PBE0-D3(BJ)": 9.62, "r²SCAN-D4": 9.55, "B2GP-PLYP-D3(BJ)": 9.62}, {"member": "e⁻ + ZnMe(CF3) → Zn(CF3)⁺ + CH3 + 2 e⁻ (X = CF3, trifluoromethyl)", "ωB97M-V": 11.4, "PBE0-D3(BJ)": 11.21, "r²SCAN-D4": 11.18, "B2GP-PLYP-D3(BJ)": 11.32, "CCSD(T)": 11.48}, {"member": "e⁻ + ZnMePh → ZnPh⁺ + CH3 + 2 e⁻ (X = Ph)", "ωB97M-V": 10.28, "PBE0-D3(BJ)": 10.15, "r²SCAN-D4": 10.11, "B2GP-PLYP-D3(BJ)": 10.13, "CCSD(T)": 10.33}, {"member": "e⁻ + ZnMe(SiH3) → Zn(SiH3)⁺ + CH3 + 2 e⁻ (X = SiH3, silyl)", "ωB97M-V": 9.85, "PBE0-D3(BJ)": 9.81, "r²SCAN-D4": 9.86, "B2GP-PLYP-D3(BJ)": 9.73, "CCSD(T)": 9.94}, {"member": "e⁻ + ZnMe(SiMe3) → Zn(SiMe3)⁺ + CH3 + 2 e⁻ (X = SiMe3, trimethylsilyl)", "ωB97M-V": 8.88, "PBE0-D3(BJ)": 8.79, "r²SCAN-D4": 8.81, "B2GP-PLYP-D3(BJ)": 8.75, "CCSD(T)": 9.0}, {"member": "e⁻ + ZnMe(SiCl3) → Zn(SiCl3)⁺ + CH3 + 2 e⁻ (X = SiCl3, trichlorosilyl)", "ωB97M-V": 10.3, "PBE0-D3(BJ)": 10.2, "r²SCAN-D4": 10.19, "B2GP-PLYP-D3(BJ)": 10.19, "CCSD(T)": 10.37}, {"member": "e⁻ + ZnMe(GeH3) → Zn(GeH3)⁺ + CH3 + 2 e⁻ (X = GeH3, germyl)", "ωB97M-V": 9.83, "PBE0-D3(BJ)": 9.76, "r²SCAN-D4": 9.83, "B2GP-PLYP-D3(BJ)": 9.71, "CCSD(T)": 9.92}, {"member": "e⁻ + ZnMeF → ZnF⁺ + CH3 + 2 e⁻ (X = F)", "ωB97M-V": 12.67, "PBE0-D3(BJ)": 12.66, "r²SCAN-D4": 12.73, "B2GP-PLYP-D3(BJ)": 12.61, "CCSD(T)": 12.68}, {"member": "e⁻ + ZnMeCl → ZnCl⁺ + CH3 + 2 e⁻ (X = Cl)", "ωB97M-V": 12.1, "PBE0-D3(BJ)": 12.07, "r²SCAN-D4": 12.14, "B2GP-PLYP-D3(BJ)": 12.05, "CCSD(T)": 12.17}, {"member": "e⁻ + ZnMeBr → ZnBr⁺ + CH3 + 2 e⁻ (X = Br)", "ωB97M-V": 11.81, "PBE0-D3(BJ)": 11.76, "r²SCAN-D4": 11.83, "B2GP-PLYP-D3(BJ)": 11.74, "CCSD(T)": 11.88}, {"member": "e⁻ + ZnMeI → ZnI⁺ + CH3 + 2 e⁻ (X = I)", "ωB97M-V": 11.37, "PBE0-D3(BJ)": 11.3, "r²SCAN-D4": 11.36, "B2GP-PLYP-D3(BJ)": 11.26, "CCSD(T)": 11.4}, {"member": "e⁻ + ZnMe(NCO) → Zn(NCO)⁺ + CH3 + 2 e⁻ (X = NCO, isocyanato)", "ωB97M-V": 12.23, "PBE0-D3(BJ)": 12.16, "r²SCAN-D4": 12.15, "B2GP-PLYP-D3(BJ)": 12.16, "CCSD(T)": 12.28}, {"member": "e⁻ + ZnMe(NHMe) → Zn(NHMe)⁺ + CH3 + 2 e⁻ (X = NHMe, methylamido)", "note": "In ωB97M-V the form found of Zn(NHMe)⁺ lies 1.17 eV above Zn and NHMe⁺ (rearranged), so it's at best metastable, and a loose complex of those would be lower. The triplet of Zn(NHMe)⁺ lies too close to its singlet to be sure of its spin. In the reference determinant of CCSD(T), Zn(NHMe)⁺ is a mixture of spins (⟨S²⟩ is 0.52, against 0.00 for a pure singlet), which makes CCSD(T) less sure.", "ωB97M-V": 11.01, "PBE0-D3(BJ)": 10.77, "r²SCAN-D4": 10.68, "B2GP-PLYP-D3(BJ)": 10.81, "CCSD(T)": 11.07}, {"member": "e⁻ + ZnMe(NHtBu) → Zn(NHtBu)⁺ + CH3 + 2 e⁻ (X = NHtBu, tert-butylamido)", "note": "In ωB97M-V the form found of Zn(NHtBu)⁺ lies 1.75 eV above Zn and NHtBu⁺ (rearranged), so it's at best metastable, and a loose complex of those would be lower.", "ωB97M-V": 10.68, "PBE0-D3(BJ)": 10.47, "r²SCAN-D4": 10.4, "B2GP-PLYP-D3(BJ)": 10.48}, {"member": "e⁻ + ZnMe(NMe2) → Zn(NMe2)⁺ + CH3 + 2 e⁻ (X = NMe2, dimethylamido)", "note": "In ωB97M-V the form found of Zn(NMe2)⁺ lies 1.19 eV above Zn and NMe2⁺ (rearranged), so it's at best metastable, and a loose complex of those would be lower.", "ωB97M-V": 10.54, "PBE0-D3(BJ)": 10.28, "r²SCAN-D4": 10.17, "B2GP-PLYP-D3(BJ)": 10.41, "CCSD(T)": 10.71}, {"member": "e⁻ + ZnMe(NEtMe) → Zn(NEtMe)⁺ + CH3 + 2 e⁻ (X = NEtMe, ethylmethylamido)", "note": "In ωB97M-V the form found of Zn(NEtMe)⁺ lies 1.65 eV above Zn and NEtMe⁺ (rearranged), so it's at best metastable, and a loose complex of those would be lower.", "ωB97M-V": 10.48, "PBE0-D3(BJ)": 10.21, "r²SCAN-D4": 10.1, "B2GP-PLYP-D3(BJ)": 10.36, "CCSD(T)": 10.64}, {"member": "e⁻ + ZnMe(NEt2) → Zn(NEt2)⁺ + CH3 + 2 e⁻ (X = NEt2, diethylamido)", "note": "In ωB97M-V the form found of Zn(NEt2)⁺ lies 1.62 eV above Zn and NEt2⁺ (rearranged), so it's at best metastable, and a loose complex of those would be lower.", "ωB97M-V": 10.41, "PBE0-D3(BJ)": 10.14, "r²SCAN-D4": 10.03, "B2GP-PLYP-D3(BJ)": 10.3}, {"member": "e⁻ + ZnMe(NiPr2) → Zn(NiPr2)⁺ + CH3 + 2 e⁻ (X = NiPr2, diisopropylamido)", "note": "In ωB97M-V the form found of Zn(NiPr2)⁺ lies 1.93 eV above Zn and NiPr2⁺ (rearranged), so it's at best metastable, and a loose complex of those would be lower. The singlet of Zn(NiPr2)⁺ lies too close to its triplet to be sure of its spin.", "ωB97M-V": 10.28, "PBE0-D3(BJ)": 9.99, "r²SCAN-D4": 9.87, "B2GP-PLYP-D3(BJ)": 10.15}, {"member": "e⁻ + ZnMe(NC4H8) → Zn(NC4H8)⁺ + CH3 + 2 e⁻ (X = NC4H8, pyrrolidino)", "ωB97M-V": 10.28, "PBE0-D3(BJ)": 10.0, "r²SCAN-D4": 9.89, "B2GP-PLYP-D3(BJ)": 10.17, "CCSD(T)": 10.45}, {"member": "e⁻ + ZnMe(NSi2H6) → Zn(NSi2H6)⁺ + CH3 + 2 e⁻ (X = NSi2H6, disilylamido)", "ωB97M-V": 11.43, "PBE0-D3(BJ)": 11.34, "r²SCAN-D4": 11.37, "B2GP-PLYP-D3(BJ)": 11.28, "CCSD(T)": 11.45}, {"member": "e⁻ + ZnMe(hmds) → Zn(hmds)⁺ + CH3 + 2 e⁻ (X = hmds, bis(trimethylsilyl)amido)", "ωB97M-V": 10.61, "PBE0-D3(BJ)": 10.42, "r²SCAN-D4": 10.36, "B2GP-PLYP-D3(BJ)": 10.54}, {"member": "e⁻ + ZnMe(OH) → Zn(OH)⁺ + CH3 + 2 e⁻ (X = OH, hydroxo)", "ωB97M-V": 11.91, "PBE0-D3(BJ)": 11.86, "r²SCAN-D4": 11.89, "B2GP-PLYP-D3(BJ)": 11.82, "CCSD(T)": 11.93}, {"member": "e⁻ + ZnMe(OMe) → Zn(OMe)⁺ + CH3 + 2 e⁻ (X = OMe, methoxo)", "note": "In ωB97M-V the form found of Zn(OMe)⁺ lies 0.17 eV above Zn and OCH3⁺ (rearranged), so it's at best metastable, and a loose complex of those would be lower.", "ωB97M-V": 11.66, "PBE0-D3(BJ)": 11.54, "r²SCAN-D4": 11.5, "B2GP-PLYP-D3(BJ)": 11.51, "CCSD(T)": 11.64}, {"member": "e⁻ + ZnMe(OEt) → Zn(OEt)⁺ + CH3 + 2 e⁻ (X = OEt, ethoxo)", "note": "In ωB97M-V the form found of Zn(OEt)⁺ lies 0.81 eV above Zn and OEt⁺ (rearranged), so it's at best metastable, and a loose complex of those would be lower.", "ωB97M-V": 11.41, "PBE0-D3(BJ)": 11.28, "r²SCAN-D4": 11.23, "B2GP-PLYP-D3(BJ)": 11.31, "CCSD(T)": 11.39}, {"member": "e⁻ + ZnMe(OiPr) → Zn(OiPr)⁺ + CH3 + 2 e⁻ (X = OiPr, isopropoxo)", "note": "In ωB97M-V the form found of Zn(OiPr)⁺ lies 1.31 eV above Zn and OiPr⁺ (rearranged), so it's at best metastable, and a loose complex of those would be lower.", "ωB97M-V": 11.31, "PBE0-D3(BJ)": 11.15, "r²SCAN-D4": 11.09, "B2GP-PLYP-D3(BJ)": 11.19, "CCSD(T)": 11.29}, {"member": "e⁻ + ZnMe(OtBu) → Zn(OtBu)⁺ + CH3 + 2 e⁻ (X = OtBu, tert-butoxo)", "note": "In ωB97M-V the form found of Zn(OtBu)⁺ lies 0.97 eV above Zn and OtBu⁺ (rearranged), so it's at best metastable, and a loose complex of those would be lower.", "ωB97M-V": 11.27, "PBE0-D3(BJ)": 11.1, "r²SCAN-D4": 11.02, "B2GP-PLYP-D3(BJ)": 11.14}, {"member": "e⁻ + ZnMe(OCH2CF3) → Zn(OCH2CF3)⁺ (rearranged) + CH3 + 2 e⁻ (X = OCH2CF3, 2,2,2-trifluoroethoxo)", "note": "Zn(OCH2CF3)⁺ has 1 new Zn–F contact at a bonding distance (2.05 Å). So this value isn't comparable with an intact ion's.", "ωB97M-V": 11.56, "PBE0-D3(BJ)": 11.51, "r²SCAN-D4": 11.44, "B2GP-PLYP-D3(BJ)": 11.5}, {"member": "e⁻ + ZnMe(OPh) → Zn(OPh)⁺ + CH3 + 2 e⁻ (X = OPh, phenoxo)", "note": "The singlet of Zn(OPh)⁺ lies too close to its triplet to be sure of its spin.", "ωB97M-V": 10.79, "PBE0-D3(BJ)": 10.61, "r²SCAN-D4": 10.54, "B2GP-PLYP-D3(BJ)": 10.79}, {"member": "e⁻ + ZnMe(OSiH3) → Zn(OSiH3)⁺ + CH3 + 2 e⁻ (X = OSiH3, siloxo)", "note": "In ωB97M-V the form found of Zn(OSiH3)⁺ lies 0.60 eV above Zn and SiH3O⁺ (rearranged), so it's at best metastable, and a loose complex of those would be lower.", "ωB97M-V": 12.05, "PBE0-D3(BJ)": 11.95, "r²SCAN-D4": 11.96, "B2GP-PLYP-D3(BJ)": 11.93, "CCSD(T)": 12.05}, {"member": "e⁻ + ZnMe(OSiMe3) → Zn(OSiMe3)⁺ (rearranged) + CH3 + 2 e⁻ (X = OSiMe3, trimethylsiloxo)", "note": "Zn(OSiMe3)⁺ has 1 stretched or broken C–Si bond (5.30 Å) and 1 new Zn–C contact at a bonding distance (1.91 Å). So this value isn't comparable with an intact ion's.", "ωB97M-V": 9.31, "PBE0-D3(BJ)": 9.27, "r²SCAN-D4": 9.2, "B2GP-PLYP-D3(BJ)": 9.24}, {"member": "e⁻ + ZnMe(SH) → Zn(SH)⁺ + CH3 + 2 e⁻ (X = SH, sulfanyl)", "ωB97M-V": 11.27, "PBE0-D3(BJ)": 11.22, "r²SCAN-D4": 11.27, "B2GP-PLYP-D3(BJ)": 11.19, "CCSD(T)": 11.34}, {"member": "e⁻ + ZnMe(SMe) → Zn(SMe)⁺ + CH3 + 2 e⁻ (X = SMe, methanethiolato)", "ωB97M-V": 10.89, "PBE0-D3(BJ)": 10.78, "r²SCAN-D4": 10.8, "B2GP-PLYP-D3(BJ)": 10.78, "CCSD(T)": 10.95}, {"member": "e⁻ + ZnMe(StBu) → Zn(StBu)⁺ + CH3 + 2 e⁻ (X = StBu, tert-butanethiolato)", "ωB97M-V": 10.64, "PBE0-D3(BJ)": 10.51, "r²SCAN-D4": 10.49, "B2GP-PLYP-D3(BJ)": 10.54}, {"member": "e⁻ + ZnMe(O2CH) → Zn(O2CH)⁺ + CH3 + 2 e⁻ (X = O2CH, formato)", "ωB97M-V": 11.41, "PBE0-D3(BJ)": 11.35, "r²SCAN-D4": 11.34, "B2GP-PLYP-D3(BJ)": 11.34, "CCSD(T)": 11.44}, {"member": "e⁻ + ZnMe(OAc) → Zn(OAc)⁺ + CH3 + 2 e⁻ (X = OAc, acetato)", "ωB97M-V": 11.12, "PBE0-D3(BJ)": 11.04, "r²SCAN-D4": 11.01, "B2GP-PLYP-D3(BJ)": 11.04, "CCSD(T)": 11.14}, {"member": "e⁻ + ZnMe(hfac) → Zn(hfac)⁺ + CH3 + 2 e⁻ (X = hfac, hexafluoroacetylacetonato)", "ωB97M-V": 11.02, "PBE0-D3(BJ)": 10.95, "r²SCAN-D4": 10.94, "B2GP-PLYP-D3(BJ)": 10.95}, {"member": "e⁻ + ZnMe(Me-amd) → Zn(Me-amd)⁺ + CH3 + 2 e⁻ (X = Me-amd, N,N'-dimethylacetamidinato)", "ωB97M-V": 9.72, "PBE0-D3(BJ)": 9.61, "r²SCAN-D4": 9.58, "B2GP-PLYP-D3(BJ)": 9.58}, {"member": "e⁻ + ZnMe(dmae) → Zn(dmae)⁺ + CH3 + 2 e⁻ (X = dmae, 2-dimethylaminoethoxo)", "note": "In ωB97M-V the form found of Zn(dmae)⁺ lies 0.26 eV above Zn and dmae⁺ (rearranged), so it's at best metastable, and a loose complex of those would be lower.", "ωB97M-V": 9.79, "PBE0-D3(BJ)": 9.69, "r²SCAN-D4": 9.65, "B2GP-PLYP-D3(BJ)": 9.65}, {"member": "e⁻ + ZnMe(dmp) → Zn(dmp)⁺ + CH3 + 2 e⁻ (X = dmp, 3-dimethylaminopropyl)", "ωB97M-V": 8.86, "PBE0-D3(BJ)": 8.73, "r²SCAN-D4": 8.69, "B2GP-PLYP-D3(BJ)": 8.7}], "agreement": {"margin": 0.05, "all methods": {"on_each_member's_sign": {"agree": 51, "disagree": 0}, "on_each_pair's_order": {"agree": 1171, "disagree": 21, "too_close_to_tell": 83}}, "PBE0-D3(BJ) against ωB97M-V": {"on_each_member's_sign": {"agree": 51, "disagree": 0}, "on_each_pair's_order": {"agree": 1202, "disagree": 4, "too_close_to_tell": 69}, "mean_difference": -0.131, "mean_absolute_difference_as_percent_of_the_mean_size": 1.2, "mean_absolute_difference_in_changes_between_members_as_percent_of_their_mean_size": 8.8}, "r²SCAN-D4 against ωB97M-V": {"on_each_member's_sign": {"agree": 51, "disagree": 0}, "on_each_pair's_order": {"agree": 1181, "disagree": 14, "too_close_to_tell": 80}, "mean_difference": -0.153, "mean_absolute_difference_as_percent_of_the_mean_size": 1.5, "mean_absolute_difference_in_changes_between_members_as_percent_of_their_mean_size": 14.4}, "B2GP-PLYP-D3(BJ) against ωB97M-V": {"on_each_member's_sign": {"agree": 51, "disagree": 0}, "on_each_pair's_order": {"agree": 1209, "disagree": 2, "too_close_to_tell": 64}, "mean_difference": -0.119, "mean_absolute_difference_as_percent_of_the_mean_size": 1.1, "mean_absolute_difference_in_changes_between_members_as_percent_of_their_mean_size": 5.8}, "CCSD(T) against ωB97M-V": {"on_each_member's_sign": {"agree": 35, "disagree": 0}, "on_each_pair's_order": {"agree": 561, "disagree": 0, "too_close_to_tell": 34}, "mean_difference": 0.0497, "mean_absolute_difference_as_percent_of_the_mean_size": 0.5, "mean_absolute_difference_in_changes_between_members_as_percent_of_their_mean_size": 5.3}}}, {"quantity": "the threshold at 0 K of dissociative attachment, with the electron on what remains, in eV", "methods_and_checks": ["A threshold is the least energy that an electron has to bring for the parts at rest, with no barrier or resonance calculated, and a negative one means that the step gives out energy. Single points in PySCF, in a triple-zeta basis with diffuse functions (quadruple zeta for CCSD(T)), on ωB97X-D3(BJ) structures, with a shared spin–orbit shift and, unless the value is vertical, zero-point energy. A member may never have been made. Each ion has the lowest form that any start reached. Other isomers weren't searched for, and may lie lower. Thresholds of attachment aren't checked against measurements."], "members": [{"member": "e⁻ + ZnCpMe → ZnCp⁻ + CH3 (X = Cp)", "ωB97M-V": 1.28, "PBE0-D3(BJ)": 1.19, "r²SCAN-D4": 1.13, "B2GP-PLYP-D3(BJ)": 1.1, "CCSD(T)": 1.4}, {"member": "e⁻ + Zn(allyl)Me → Zn(allyl)⁻ + CH3 (X = allyl, allyl)", "ωB97M-V": 1.89, "PBE0-D3(BJ)": 1.78, "r²SCAN-D4": 1.67, "B2GP-PLYP-D3(BJ)": 1.8, "CCSD(T)": 1.93}, {"member": "e⁻ + ZnHMe → ZnH⁻ + CH3 (X = H)", "ωB97M-V": 2.33, "PBE0-D3(BJ)": 2.25, "r²SCAN-D4": 2.17, "B2GP-PLYP-D3(BJ)": 2.35, "CCSD(T)": 2.38}, {"member": "e⁻ + ZnMe2 → ZnMe⁻ + CH3 (X = Me)", "ωB97M-V": 2.37, "PBE0-D3(BJ)": 2.3, "r²SCAN-D4": 2.21, "B2GP-PLYP-D3(BJ)": 2.31, "CCSD(T)": 2.38}, {"member": "e⁻ + ZnMeEt → ZnEt⁻ + CH3 (X = Et)", "ωB97M-V": 2.34, "PBE0-D3(BJ)": 2.27, "r²SCAN-D4": 2.18, "B2GP-PLYP-D3(BJ)": 2.29, "CCSD(T)": 2.34}, {"member": "e⁻ + ZnMe(nPr) → Zn(nPr)⁻ + CH3 (X = nPr, propyl)", "ωB97M-V": 2.28, "PBE0-D3(BJ)": 2.21, "r²SCAN-D4": 2.12, "B2GP-PLYP-D3(BJ)": 2.22, "CCSD(T)": 2.29}, {"member": "e⁻ + ZnMe(iPr) → Zn(iPr)⁻ + CH3 (X = iPr, isopropyl)", "ωB97M-V": 2.23, "PBE0-D3(BJ)": 2.16, "r²SCAN-D4": 2.07, "B2GP-PLYP-D3(BJ)": 2.17, "CCSD(T)": 2.25}, {"member": "e⁻ + ZnMe(nBu) → Zn(nBu)⁻ + CH3 (X = nBu, butyl)", "ωB97M-V": 2.34, "PBE0-D3(BJ)": 2.29, "r²SCAN-D4": 2.19, "B2GP-PLYP-D3(BJ)": 2.29, "CCSD(T)": 2.33}, {"member": "e⁻ + ZnMe(iBu) → Zn(iBu)⁻ + CH3 (X = iBu, isobutyl)", "ωB97M-V": 2.35, "PBE0-D3(BJ)": 2.29, "r²SCAN-D4": 2.19, "B2GP-PLYP-D3(BJ)": 2.3, "CCSD(T)": 2.34}, {"member": "e⁻ + ZnMe(tBu) → Zn(tBu)⁻ + CH3 (X = tBu, tert-butyl)", "ωB97M-V": 2.11, "PBE0-D3(BJ)": 2.03, "r²SCAN-D4": 1.93, "B2GP-PLYP-D3(BJ)": 2.04, "CCSD(T)": 2.12}, {"member": "e⁻ + ZnMe(CH2tBu) → Zn(CH2tBu)⁻ + CH3 (X = CH2tBu, neopentyl)", "ωB97M-V": 2.29, "PBE0-D3(BJ)": 2.22, "r²SCAN-D4": 2.12, "B2GP-PLYP-D3(BJ)": 2.24}, {"member": "e⁻ + ZnMe(CH2SiMe3) → Zn(CH2SiMe3)⁻ + CH3 (X = CH2SiMe3, trimethylsilylmethyl)", "ωB97M-V": 2.07, "PBE0-D3(BJ)": 2.01, "r²SCAN-D4": 1.92, "B2GP-PLYP-D3(BJ)": 2.01}, {"member": "e⁻ + ZnMe(CH2Ph) → Zn(CH2Ph)⁻ + CH3 (X = CH2Ph, benzyl)", "ωB97M-V": 1.78, "PBE0-D3(BJ)": 1.65, "r²SCAN-D4": 1.52, "B2GP-PLYP-D3(BJ)": 1.67}, {"member": "e⁻ + ZnMe(CF3) → Zn(CF3)⁻ + CH3 (X = CF3, trifluoromethyl)", "ωB97M-V": 1.4, "PBE0-D3(BJ)": 1.41, "r²SCAN-D4": 1.31, "B2GP-PLYP-D3(BJ)": 1.36, "CCSD(T)": 1.45}, {"member": "e⁻ + ZnMePh → ZnPh⁻ + CH3 (X = Ph)", "ωB97M-V": 2.0, "PBE0-D3(BJ)": 1.95, "r²SCAN-D4": 1.86, "B2GP-PLYP-D3(BJ)": 1.95, "CCSD(T)": 2.02}, {"member": "e⁻ + ZnMe(SiH3) → Zn(SiH3)⁻ + CH3 (X = SiH3, silyl)", "ωB97M-V": 1.75, "PBE0-D3(BJ)": 1.66, "r²SCAN-D4": 1.61, "B2GP-PLYP-D3(BJ)": 1.73, "CCSD(T)": 1.79}, {"member": "e⁻ + ZnMe(SiMe3) → Zn(SiMe3)⁻ + CH3 (X = SiMe3, trimethylsilyl)", "ωB97M-V": 2.16, "PBE0-D3(BJ)": 2.09, "r²SCAN-D4": 2.03, "B2GP-PLYP-D3(BJ)": 2.11, "CCSD(T)": 2.13}, {"member": "e⁻ + ZnMe(SiCl3) → Zn(SiCl3)⁻ + CH3 (X = SiCl3, trichlorosilyl)", "ωB97M-V": 0.61, "PBE0-D3(BJ)": 0.6, "r²SCAN-D4": 0.59, "B2GP-PLYP-D3(BJ)": 0.58, "CCSD(T)": 0.68}, {"member": "e⁻ + ZnMe(GeH3) → Zn(GeH3)⁻ + CH3 (X = GeH3, germyl)", "ωB97M-V": 1.51, "PBE0-D3(BJ)": 1.44, "r²SCAN-D4": 1.36, "B2GP-PLYP-D3(BJ)": 1.5, "CCSD(T)": 1.56}, {"member": "e⁻ + ZnMeF → ZnF⁻ + CH3 (X = F)", "ωB97M-V": 1.32, "PBE0-D3(BJ)": 1.28, "r²SCAN-D4": 1.19, "B2GP-PLYP-D3(BJ)": 1.28, "CCSD(T)": 1.4}, {"member": "e⁻ + ZnMeCl → ZnCl⁻ + CH3 (X = Cl)", "ωB97M-V": 1.07, "PBE0-D3(BJ)": 1.04, "r²SCAN-D4": 0.96, "B2GP-PLYP-D3(BJ)": 1.02, "CCSD(T)": 1.15}, {"member": "e⁻ + ZnMeBr → ZnBr⁻ + CH3 (X = Br)", "ωB97M-V": 0.93, "PBE0-D3(BJ)": 0.9, "r²SCAN-D4": 0.82, "B2GP-PLYP-D3(BJ)": 0.88, "CCSD(T)": 1.0}, {"member": "e⁻ + ZnMeI → ZnI⁻ + CH3 (X = I)", "ωB97M-V": 0.75, "PBE0-D3(BJ)": 0.72, "r²SCAN-D4": 0.65, "B2GP-PLYP-D3(BJ)": 0.71, "CCSD(T)": 0.83}, {"member": "e⁻ + ZnMe(NCO) → Zn(NCO)⁻ + CH3 (X = NCO, isocyanato)", "ωB97M-V": 1.1, "PBE0-D3(BJ)": 1.07, "r²SCAN-D4": 0.98, "B2GP-PLYP-D3(BJ)": 1.04, "CCSD(T)": 1.13}, {"member": "e⁻ + ZnMe(NHMe) → Zn(NHMe)⁻ + CH3 (X = NHMe, methylamido)", "ωB97M-V": 2.02, "PBE0-D3(BJ)": 1.96, "r²SCAN-D4": 1.84, "B2GP-PLYP-D3(BJ)": 1.97, "CCSD(T)": 2.06}, {"member": "e⁻ + ZnMe(NHtBu) → Zn(NHtBu)⁻ + CH3 (X = NHtBu, tert-butylamido)", "ωB97M-V": 1.99, "PBE0-D3(BJ)": 1.94, "r²SCAN-D4": 1.81, "B2GP-PLYP-D3(BJ)": 1.94}, {"member": "e⁻ + ZnMe(NMe2) → Zn(NMe2)⁻ + CH3 (X = NMe2, dimethylamido)", "ωB97M-V": 1.85, "PBE0-D3(BJ)": 1.79, "r²SCAN-D4": 1.66, "B2GP-PLYP-D3(BJ)": 1.81, "CCSD(T)": 1.91}, {"member": "e⁻ + ZnMe(NEtMe) → Zn(NEtMe)⁻ + CH3 (X = NEtMe, ethylmethylamido)", "ωB97M-V": 1.91, "PBE0-D3(BJ)": 1.86, "r²SCAN-D4": 1.73, "B2GP-PLYP-D3(BJ)": 1.88, "CCSD(T)": 1.97}, {"member": "e⁻ + ZnMe(NEt2) → Zn(NEt2)⁻ + CH3 (X = NEt2, diethylamido)", "ωB97M-V": 1.97, "PBE0-D3(BJ)": 1.92, "r²SCAN-D4": 1.8, "B2GP-PLYP-D3(BJ)": 1.93}, {"member": "e⁻ + ZnMe(NiPr2) → Zn(NiPr2)⁻ + CH3 (X = NiPr2, diisopropylamido)", "ωB97M-V": 1.99, "PBE0-D3(BJ)": 1.96, "r²SCAN-D4": 1.82, "B2GP-PLYP-D3(BJ)": 1.96}, {"member": "e⁻ + ZnMe(NC4H8) → Zn(NC4H8)⁻ + CH3 (X = NC4H8, pyrrolidino)", "ωB97M-V": 1.84, "PBE0-D3(BJ)": 1.78, "r²SCAN-D4": 1.64, "B2GP-PLYP-D3(BJ)": 1.79, "CCSD(T)": 1.86}, {"member": "e⁻ + ZnMe(NSi2H6) → Zn(NSi2H6)⁻ + CH3 (X = NSi2H6, disilylamido)", "ωB97M-V": 1.16, "PBE0-D3(BJ)": 1.11, "r²SCAN-D4": 1.0, "B2GP-PLYP-D3(BJ)": 1.14, "CCSD(T)": 1.23}, {"member": "e⁻ + ZnMe(hmds) → Zn(hmds)⁻ + CH3 (X = hmds, bis(trimethylsilyl)amido)", "ωB97M-V": 1.5, "PBE0-D3(BJ)": 1.48, "r²SCAN-D4": 1.39, "B2GP-PLYP-D3(BJ)": 1.45}, {"member": "e⁻ + ZnMe(OH) → Zn(OH)⁻ + CH3 (X = OH, hydroxo)", "ωB97M-V": 1.7, "PBE0-D3(BJ)": 1.66, "r²SCAN-D4": 1.56, "B2GP-PLYP-D3(BJ)": 1.66, "CCSD(T)": 1.76}, {"member": "e⁻ + ZnMe(OMe) → Zn(OMe)⁻ + CH3 (X = OMe, methoxo)", "ωB97M-V": 1.56, "PBE0-D3(BJ)": 1.51, "r²SCAN-D4": 1.4, "B2GP-PLYP-D3(BJ)": 1.53, "CCSD(T)": 1.61}, {"member": "e⁻ + ZnMe(OEt) → Zn(OEt)⁻ + CH3 (X = OEt, ethoxo)", "ωB97M-V": 1.54, "PBE0-D3(BJ)": 1.5, "r²SCAN-D4": 1.39, "B2GP-PLYP-D3(BJ)": 1.5, "CCSD(T)": 1.58}, {"member": "e⁻ + ZnMe(OiPr) → Zn(OiPr)⁻ + CH3 (X = OiPr, isopropoxo)", "ωB97M-V": 1.52, "PBE0-D3(BJ)": 1.48, "r²SCAN-D4": 1.37, "B2GP-PLYP-D3(BJ)": 1.47, "CCSD(T)": 1.55}, {"member": "e⁻ + ZnMe(OtBu) → Zn(OtBu)⁻ + CH3 (X = OtBu, tert-butoxo)", "ωB97M-V": 1.55, "PBE0-D3(BJ)": 1.51, "r²SCAN-D4": 1.39, "B2GP-PLYP-D3(BJ)": 1.52}, {"member": "e⁻ + ZnMe(OCH2CF3) → Zn(OCH2CF3)⁻ + CH3 (X = OCH2CF3, 2,2,2-trifluoroethoxo)", "ωB97M-V": 1.17, "PBE0-D3(BJ)": 1.12, "r²SCAN-D4": 1.03, "B2GP-PLYP-D3(BJ)": 1.12}, {"member": "e⁻ + ZnMe(OPh) → Zn(OPh)⁻ + CH3 (X = OPh, phenoxo)", "ωB97M-V": 0.99, "PBE0-D3(BJ)": 0.92, "r²SCAN-D4": 0.82, "B2GP-PLYP-D3(BJ)": 0.93}, {"member": "e⁻ + ZnMe(OSiH3) → Zn(OSiH3)⁻ + CH3 (X = OSiH3, siloxo)", "ωB97M-V": 1.19, "PBE0-D3(BJ)": 1.15, "r²SCAN-D4": 1.03, "B2GP-PLYP-D3(BJ)": 1.17, "CCSD(T)": 1.25}, {"member": "e⁻ + ZnMe(OSiMe3) → Zn(OSiMe3)⁻ + CH3 (X = OSiMe3, trimethylsiloxo)", "ωB97M-V": 1.33, "PBE0-D3(BJ)": 1.32, "r²SCAN-D4": 1.2, "B2GP-PLYP-D3(BJ)": 1.3}, {"member": "e⁻ + ZnMe(SH) → Zn(SH)⁻ + CH3 (X = SH, sulfanyl)", "ωB97M-V": 1.4, "PBE0-D3(BJ)": 1.35, "r²SCAN-D4": 1.28, "B2GP-PLYP-D3(BJ)": 1.35, "CCSD(T)": 1.44}, {"member": "e⁻ + ZnMe(SMe) → Zn(SMe)⁻ + CH3 (X = SMe, methanethiolato)", "ωB97M-V": 1.45, "PBE0-D3(BJ)": 1.41, "r²SCAN-D4": 1.33, "B2GP-PLYP-D3(BJ)": 1.4, "CCSD(T)": 1.48}, {"member": "e⁻ + ZnMe(StBu) → Zn(StBu)⁻ + CH3 (X = StBu, tert-butanethiolato)", "ωB97M-V": 1.45, "PBE0-D3(BJ)": 1.42, "r²SCAN-D4": 1.34, "B2GP-PLYP-D3(BJ)": 1.4}, {"member": "e⁻ + ZnMe(O2CH) → Zn(O2CH)⁻ (rearranged) + CH3 (X = O2CH, formato)", "note": "Zn(O2CH)⁻ has 1 stretched or broken Zn–O bond (3.23 Å). So this value isn't comparable with an intact ion's.", "ωB97M-V": 1.2, "PBE0-D3(BJ)": 1.13, "r²SCAN-D4": 1.07, "B2GP-PLYP-D3(BJ)": 1.12, "CCSD(T)": 1.31}, {"member": "e⁻ + ZnMe(OAc) → Zn(OAc)⁻ (rearranged) + CH3 (X = OAc, acetato)", "note": "Zn(OAc)⁻ has 1 stretched or broken Zn–O bond (3.13 Å). So this value isn't comparable with an intact ion's.", "ωB97M-V": 1.37, "PBE0-D3(BJ)": 1.31, "r²SCAN-D4": 1.24, "B2GP-PLYP-D3(BJ)": 1.28, "CCSD(T)": 1.46}, {"member": "e⁻ + ZnMe(hfac) → Zn(hfac)⁻ + CH3 (X = hfac, hexafluoroacetylacetonato)", "ωB97M-V": 0.79, "PBE0-D3(BJ)": 0.75, "r²SCAN-D4": 0.7, "B2GP-PLYP-D3(BJ)": 0.73}, {"member": "e⁻ + ZnMe(Me-amd) → Zn(Me-amd)⁻ (rearranged) + CH3 (X = Me-amd, N,N'-dimethylacetamidinato)", "note": "Zn(Me-amd)⁻ has 1 stretched or broken Zn–N bond (4.43 Å). So this value isn't comparable with an intact ion's.", "ωB97M-V": 1.82, "PBE0-D3(BJ)": 1.77, "r²SCAN-D4": 1.64, "B2GP-PLYP-D3(BJ)": 1.75}, {"member": "e⁻ + ZnMe(dmae) → Zn(dmae)⁻ (rearranged) + CH3 (X = dmae, 2-dimethylaminoethoxo)", "note": "Zn(dmae)⁻ has 1 stretched or broken Zn–N bond (4.97 Å). So this value isn't comparable with an intact ion's.", "ωB97M-V": 1.96, "PBE0-D3(BJ)": 1.91, "r²SCAN-D4": 1.81, "B2GP-PLYP-D3(BJ)": 1.95}, {"member": "e⁻ + ZnMe(dmp) → Zn(dmp)⁻ (rearranged) + CH3 (X = dmp, 3-dimethylaminopropyl)", "note": "Zn(dmp)⁻ has 1 stretched or broken Zn–N bond (4.83 Å). So this value isn't comparable with an intact ion's.", "ωB97M-V": 2.68, "PBE0-D3(BJ)": 2.6, "r²SCAN-D4": 2.52, "B2GP-PLYP-D3(BJ)": 2.65}], "agreement": {"margin": 0.05, "all methods": {"on_each_member's_sign": {"agree": 51, "disagree": 0}, "on_each_pair's_order": {"agree": 1158, "disagree": 1, "too_close_to_tell": 116}}, "PBE0-D3(BJ) against ωB97M-V": {"on_each_member's_sign": {"agree": 51, "disagree": 0}, "on_each_pair's_order": {"agree": 1182, "disagree": 0, "too_close_to_tell": 93}, "mean_difference": -0.0535, "mean_absolute_difference_as_percent_of_the_mean_size": 3.2, "mean_absolute_difference_in_changes_between_members_as_percent_of_their_mean_size": 4.7}, "r²SCAN-D4 against ωB97M-V": {"on_each_member's_sign": {"agree": 51, "disagree": 0}, "on_each_pair's_order": {"agree": 1174, "disagree": 0, "too_close_to_tell": 101}, "mean_difference": -0.148, "mean_absolute_difference_as_percent_of_the_mean_size": 8.9, "mean_absolute_difference_in_changes_between_members_as_percent_of_their_mean_size": 6.8}, "B2GP-PLYP-D3(BJ) against ωB97M-V": {"on_each_member's_sign": {"agree": 51, "disagree": 0}, "on_each_pair's_order": {"agree": 1183, "disagree": 1, "too_close_to_tell": 91}, "mean_difference": -0.0492, "mean_absolute_difference_as_percent_of_the_mean_size": 3.0, "mean_absolute_difference_in_changes_between_members_as_percent_of_their_mean_size": 4.8}, "CCSD(T) against ωB97M-V": {"on_each_member's_sign": {"agree": 35, "disagree": 0}, "on_each_pair's_order": {"agree": 550, "disagree": 0, "too_close_to_tell": 45}, "mean_difference": 0.044, "mean_absolute_difference_as_percent_of_the_mean_size": 2.8, "mean_absolute_difference_in_changes_between_members_as_percent_of_their_mean_size": 6.7}}}]}